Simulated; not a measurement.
{"formula": "Li3AuS2", "space_group": "Ibam", "property": "lattice thermal conductivity", "of": {"temperature_K": 300}, "method": {"name": "the phonons' Boltzmann equation with three-phonon, four-phonon and isotope scattering, and wave-like tunnelling between branches, on forces from r²SCAN", "program": "The DFT code, phono3py 4.13 and FourPhonon 1.3, with our own scripts for the force constants", "known_error": "In our test of r²SCAN near 300 K on 44 crystals that are bonded in three dimensions, it lay typically 13% above single crystals' measured values and 50% above polycrystals', and one in ten was off by a factor of 2."}, "notes": ["The conductivity is a mean over directions, for the perfect lattice as it is at 0 K, whether or not that survives to this temperature.", "The force constants were fitted to the forces in 118 randomly displaced supercells, with Born charges found by perturbation theory with r²SCAN.", "The strongest bonds set the cubic forces' share, which says little of a loosely held atom.", "The carriers' medians are weighted by the heat that each mode carries, and that of the free path needn't be the product of the other two. These medians follow whichever modes still carry the heat, so more scattering can raise them.", "Branches are counted from the lowest at each wavevector.", "The phonons' mesh has 810 wavevectors, and a listed mode's share of the heat is that of all its equivalent wavevectors together. The modes nearest Γ also stand for the longer waves that the mesh misses, so their shares, and those of the lowest frequencies, depend on the mesh.", "Tunnelling between branches is in the conductivity, and is left out of the shares of the heat and of the medians.", "Wavevectors q are in the reciprocal axes of the conventional cell. After ≡ comes the shortest equivalent one.", "The values leave out spin–orbit coupling.", "The remaining notes are on the crystal's structure and ground state.", "The gap in r²SCAN is typically 20 to 30% too narrow, by our tests.", "With spin–orbit coupling a gap in r²SCAN is usually too narrow, so it needn't be nearer the real one than the gap without."], "caution": "The crystal's structure or ground state is in some doubt; see the notes after the results.", "structure": {"cell": {"a": 5.786, "b": 11.268, "c": 6.295}, "sites": [["Li", "4a", 0, 0, 0.25], ["Li", "8g", 0, 0.2723, 0.25], ["Au", "4d", 0.5, 0, 0], ["S", "8j", 0.2069, 0.1411, 0]], "relaxed_in": "r²SCAN", "starting_structure": "a measured one from the Crystallography Open Database"}, "values": {"conductivity_W_per_m_K": 3.2, "conductivity_by_axis_W_per_m_K": {"a": 3.1, "b": 2.8, "c": 3.6}, "isotopically_pure_conductivity_W_per_m_K": 3.2, "conductivity_in_100_nm_grains_W_per_m_K": 2.0, "conductivity_by_axis_within_one_100_nm_grain_W_per_m_K": {"a": 2.0, "b": 1.7, "c": 2.4}, "frequency_below_which_heat_is_carried_in_100_nm_grains_cm-1": {"50%": 44, "90%": 199}, "percent_of_heat_by_the_lowest_three_branches_in_100_nm_grains": 61, "lattice_thermal_diffusivity_mm2_per_s": 1.5, "isochoric_heat_capacity_MJ_per_m3_K": 2.14, "heat_carriers": {"median_free_path_nm": 54, "median_speed_km_per_s": 1.9, "median_lifetime_ps": 28, "percent_of_heat_capacity_that_carries_half_the_heat": 0.59}, "frequency_below_which_heat_is_carried_cm-1": {"50%": 33, "90%": 165}, "percent_of_heat_by_frequency_cm-1": {"0 to 25": 34, "25 to 50": 41, "50 to 75": 2, "75 to 100": 1, "100 to 125": 5, "125 to 150": 5, "150 to 175": 3, "175 to 200": 3, "200 to 225": 1, "225 to 250": 1, "over 250": 5}, "percent_of_heat_by_branch": {"1": 29, "2": 25, "3": 22, "4": 1, "5": 0, "6": 0, "7 to 36": 23}, "modes_that_carry_the_most_heat": [{"branch": 3, "at": "q = (0, 0, 1/9)", "equivalent_wavevectors": 2, "frequency_cm-1": 22, "speed_km_per_s": 3.3, "lifetime_ps": 120, "percent_of_heat": 3.9}, {"branch": 1, "at": "q = (0, 1/5, 1/9)", "equivalent_wavevectors": 4, "frequency_cm-1": 17, "speed_km_per_s": 1.9, "lifetime_ps": 170, "percent_of_heat": 3.3}, {"branch": 1, "at": "q = (1/9, 0, 1/9)", "equivalent_wavevectors": 4, "frequency_cm-1": 18, "speed_km_per_s": 2.0, "lifetime_ps": 160, "percent_of_heat": 3.3}, {"branch": 3, "at": "q = (1/9, 0, 0)", "equivalent_wavevectors": 2, "frequency_cm-1": 23, "speed_km_per_s": 3.4, "lifetime_ps": 84, "percent_of_heat": 3.2}, {"branch": 3, "at": "q = (0, 1/5, 0)", "equivalent_wavevectors": 2, "frequency_cm-1": 22, "speed_km_per_s": 3.5, "lifetime_ps": 80, "percent_of_heat": 2.9}, {"branch": 2, "at": "q = (1/9, 1/5, 1/9)", "equivalent_wavevectors": 8, "frequency_cm-1": 23, "speed_km_per_s": 1.9, "lifetime_ps": 71, "percent_of_heat": 2.6}, {"branch": 3, "at": "q = (1/9, 1/5, 0)", "equivalent_wavevectors": 4, "frequency_cm-1": 34, "speed_km_per_s": 3.0, "lifetime_ps": 38, "percent_of_heat": 1.9}, {"branch": 3, "at": "q = (1/9, 1/5, 1/9)", "equivalent_wavevectors": 8, "frequency_cm-1": 38, "speed_km_per_s": 2.6, "lifetime_ps": 27, "percent_of_heat": 1.7}], "heat_capacity_weighted_anharmonic_linewidth_percent_of_frequency": 3.5, "that_linewidth_without_four_phonon_scattering_percent": 2.3, "cubic_forces_at_classical_thermal_displacements_percent_of_harmonic": 26, "four_phonon_percent_of_heat_carrying_phonons_scattering": 11, "tunnelling_percent_of_conductivity": 8}, "ground_state": {"method": "r²SCAN", "program": "dft", "energy_above_hull_meV_per_atom": 0, "magnetic_order": "none"}, "notes_on_the_results": {"notes": ["The conductivity would be 17% higher without four-phonon scattering, and unchanged in the relaxation-time approximation.", "Our own correction for the longest sound waves, which phono3py's mesh samples poorly, gives 14% of the conductivity.", "The grains' walls are taken to scatter every phonon. The conductivity in grains includes 0.26 W/(m K) of tunnelling, which was calculated again with the walls' scattering added to the modes' widths. The values by axis within one grain include tunnelling.", "Tunnelling isn't calculated again for the mean values without four-phonon scattering and with one isotope of each element, but is held at 0.26 W/(m K).", "By the fitted force constants, the lowest optical mode at Γ is 62 cm⁻¹, moving the atoms mostly along b, with 92% of its kinetic energy on Au; and the lowest mode of the waves that double the cell, at the zone-boundary point q = (0, 0, 1) ≡ (0, 1, 0), is 45 cm⁻¹, moving the atoms mostly along c, with 98% of its kinetic energy on Au. A mode can be low because its atoms are heavy, so these shares needn't show which atom is held most loosely.", "A separate calculation of its harmonic spectrum, by frozen waves, found no imaginary mode at its own wavevectors.", "The remaining notes are on the crystal's structure and ground state.", "Learned potentials relaxed some other structures of this formula and put them higher, and DFT didn't calculate them, so one may still be lower."]}, "run_times": {"this_property": ["Drawing of randomly displaced supercells: 2 s on 4 vCPUs (AMD EPYC).", "r²SCAN single point, 98 runs: from 6 s (48 atoms, 2×2×2 k-mesh) to 17 s (60 atoms, 12 k-points) on 16 vCPUs, summing to 15 min.", "r²SCAN single point, 24 runs (36 atoms): from 14 s (9 k-points) to 20 s (12 k-points) on 4 vCPUs, summing to 7.0 min.", "r²SCAN DFPT permittivity and Born charges with their ground state (12 atoms, 75 k-points, further k-points of its own for the field's response): 19 s on 16 vCPUs (AMD EPYC).", "phono3py and FourPhonon, phonon Boltzmann transport with three-phonon scattering and randomly sampled four-phonon processes, after a fit of force constants to given forces (12 atoms, 810 three-phonon q-points): 4.6 min on 16 vCPUs (AMD EPYC).", "Together these used 5.8 vCPU-hours."]}}